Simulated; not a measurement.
{"formula": "Y2MgCu4Ga3", "space_group": "P-4m2", "property": "optical response and colour of a metal", "method": {"name": "r²SCAN", "program": "dft", "known_error": "In our tests on 21 metals, its reflectance near 633 nm missed the measured one by 4 percentage points in the median, but by 19 to 28 in copper, TiN and AuAl₂, and in an earlier test by 38 in VN."}, "notes": ["The spectrum is that of independent particles, without local fields or spin–orbit coupling. The free electrons' damping isn't calculated, but taken as 0.1 eV. The transitions between bands are smeared by 0.1 eV, and their lifetimes, which would smooth peaks and dips, are left out.", "A reflectance is a flat surface's at normal incidence, and the colour is that of its mirror reflection in daylight. They and ε are means over polarisations. The film is free-standing and has that mean ε, and the sunlight is AM1.5G. The sphere is far smaller than the wavelength, and a value for a range is a mean over photon energy. The dip is the lowest clear local minimum from 390 to 750 nm, and its place is only rough.", "r²SCAN puts the filled d bands of Cu too high, so any transitions from them begin too low, in a true metal by some tenths of an eV.", "The lowest plasmon is taken as the first energy at which ε₁ rises through zero with an ε₂ under 2, or under 5 if that zero is sharp. The strongest peak of energy loss can lie far higher. Over 8 eV ε₁ often grazes zero, so the plasmon can be many eV wide, and another zero could have counted. Its energy hasn't been tested against measurement."], "values": {"unscreened_plasma_energy_of_free_electrons_eV": 5.21, "least_unscreened_plasma_energy_over_polarisations_eV": 4.23, "polarisation_of_plasmon_and_onset": "across c", "lowest_plasmon_eV": 13.57, "interband_onset_eV": null, "reflectance_percent": {"450 nm": 38, "550 nm": 51, "633 nm": 72, "650 nm": 74}, "permittivity_at_633_nm": {"ε1": -9.8, "ε2": 7.0}, "dip_in_reflectance": {"wavelength_nm": 440, "reflectance_percent": 38}, "interband_ε2": {"0.5 eV": 94, "0.75 eV": 45, "1 eV": 25, "1.25 eV": 17, "1.5 eV": 16, "2 eV": 6.2, "3 eV": 9.2, "5 eV": 7.2}, "plasmonic_quality_−ε1/ε2_at_633_nm": 1.4, "colour_CIELAB": {"L*": 78, "a*": 12, "b*": 17, "C*": 21}, "sunlight_absorbed_by_an_opaque_piece_percent": 32, "daylight_through_a_10_nm_film_percent": 50, "width_of_hyperbolic_range_eV": 0.0, "absorption_of_a_small_sphere_in_water_um2_per_um3": {"400 to 700 nm": 28, "700 to 1350 nm": 4.0}, "mean_interband_ε2_from_800_to_2500_nm": 33}, "structure": {"cell": {"a": 4.122, "c": 10.24}, "sites": [["Y", "2g", 0, 0.5, 0.2658], ["Mg", "1a", 0, 0, 0], ["Cu", "1c", 0.5, 0.5, 0.5], ["Cu", "1d", 0, 0, 0.5], ["Cu", "2g", 0, 0.5, 0.8558], ["Ga", "1b", 0.5, 0.5, 0], ["Ga", "2g", 0, 0.5, 0.6255]], "relaxed_in": "r²SCAN", "starting_structure": "a calculated one from the Alexandria database"}, "ground_state": {"method": "r²SCAN", "program": "dft", "energy_above_hull_meV_per_atom": 50, "magnetic_order": "none"}, "notes_on_the_results": {"notes": ["The free electrons' plasma energy is 5.21 eV (5.6 across c and 4.2 along c). The plasmon is given for light polarised across c, where the crystal conducts best. That polarisation's ε₁ first rises through zero at 2.74 eV, but with an ε₂ of 8.5 that is too damped to count as a plasmon. The lowest zero that is sharp, or has little loss, is the plasmon at 13.57 eV.", "Up to 8 eV, the mean ε₂ of the transitions between bands has a local peak of 10 at 3.4 eV. For light polarised across c, the ε₂ of the transitions between bands is already over 1 at 0.3 eV, the lowest energy that is looked at, so no onset is given. A clear window, in which it stays under 1 just above the plasmon, is looked for only where the plasmon lies under 5 eV.", "At 633 nm, depending on the polarisation, it reflects 70% across c and 77% along c, a contrast of 8 points by the unrounded values.", "Between 0.5 and 5 eV, a small sphere of it in water absorbs with its most prominent peak at 2.28 eV, where its cross-section for each volume is 40 μm² per μm³ and ε is −3.6 + 4.7i for the polarisation that absorbs most. By 5 eV that cross-section has risen further, to 72. The sphere's plasmon needs ε₁ near −3.5 and a small ε₂.", "From 3.45 eV to 3.87 eV, ε₁ is negative for one polarisation and positive for another, and that is the widest of several such stretches. But to count as hyperbolic it has to be larger in size than ε₂ in both, and no such range is 0.05 eV wide. Within that stretch it comes nearest at 3.72 eV, where ε is 0.58 + 9.6i across c and −1.2 + 11i along c."]}, "run_times": {"this_property": ["r²SCAN single point with independent-particle optics (10 atoms, 384 k-points, 192-point k-mesh for the optics, 139 bands, k·p interpolation between the k-points): 58 s on 4 vCPUs (AMD EPYC)."]}}